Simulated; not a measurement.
{"subject": "Diffusion of one Ti adatom on θ-TaN(0001), with a full layer of NH in the places of the next N", "series": ["Adatoms on θ-TaN(0001), with a full layer of NH in the places of the next N, in which the adatom changes"], "substrate": "The cell has Ta₄₈H₁₂N₄₈ and one adatom, in 10.15 × 10.15 Å at 120°, and is 26.4 Å high. The slab was cut from the bulk crystal, with 7 atomic layers, and Ta outermost on both sides before its top was covered. The lowest 3 are held at the bulk's places. Its lattice constants are r²SCAN+rVV10's. θ-TaN has the structure of WC, and isn't the usual hexagonal phase, ε. Barrier films are mostly cubic or amorphous. The full, ordered layer is an idealised ending. The clean slab was relaxed in each semilocal method, also from one random shake, which found nothing lower by over 0.02 eV.", "method": {"rev-vdW-DF2": "Plane-wave PAW in the DFT code, with a cutoff of 510 eV (the middle of a smooth one), 3 × 3 k-points centred on Γ, Gaussian smearing of 0.15 eV extrapolated to zero, and a dipole correction. Spin is collinear, with a free moment. Each site and saddle is converged to 0.03 eV/Å on DFT's own forces, and each saddle's DFT curvature along its path is negative or nearly zero, unless a doubt says otherwise. Forces had an SCF tolerance of 1e-6 eV an atom, which is looser than the default. Each energy had the default, and the program's search for lower electronic states. In a magnetic slab that search keeps the order of the slab's moments.", "r²SCAN+rVV10": "Converged in the same way in the same cell, with a cutoff of 510 eV. Its points began at rev-vdW-DF2's, and it had no search of its own for other sites or paths.", "RPBE": "Converged in the same way in the same cell, with a cutoff of 510 eV. Its points began at rev-vdW-DF2's, and it had no search of its own for other sites or paths.", "search": "The learned potential PET-MAD-S v1.6.0 and then PET-OMat-S v1.0.0, corrected to this case's 49 rev-vdW-DF2 points, proposed the structures. From 6 unlike places it found 6 sites and traced 10 paths between sites. Exchange with the surface's atoms isn't covered. Every energy here is DFT's, but which sites a saddle joins, and the stability of each point in other directions, rest on that corrected potential. Two uncorrected potentials also relaxed starts on and between the surface's caps, and gave no new low site.", "left_out": "The energies have no zero-point or thermal part, and no spin–orbit coupling. The cell is neutral, and the surface has no defects but those named."}, "known_errors": ["Against 87 measured barriers on flat faces, mostly of metals, r²SCAN+rVV10's median error is 26% (0.08 eV), more often too high than too low, which misses our mark of 20%. Between cases that share an adatom or a substrate and differ by over 0.1 eV, it has the right order in 169 of 186 pairs, with a mean error of 47% of the mean difference. The measurements have errors too, and those of different laboratories sometimes differ severalfold. Only 9 of them aren't on metals (Ge(001), Si(001), TiO2(110), graphene), and there the median error is 31% (0.09 eV), or 26% in PBEsol.", "Against 26 measured adsorption energies of metal atoms, nearly all on metals, r²SCAN+rVV10's median error is 26% (0.53 eV; always guessing the measured median gives 15%), and it binds too strongly in 21. That misses our mark of 10%.", "A harder search from other starts, begun on another potential, was made for 19 random cases of this sort (4 slower ones, on the less symmetric faces above all, had not ended, and may do worse). It changed 1 of 18 barriers by over 0.03 eV (+0.12 eV), and 3 more had a value in only one of the searches. Rearranged structures are only met by chance, and it met one over 0.1 eV below the usual search's lowest in 4 of those cases. In one its lowest site was 0.1 eV (3%) lower.", "Thicker or wider slabs of this sort weren't tried with an adatom."], "meanings": "An adsorption energy is from the clean slab and the free atom, and is negative where the atom binds. A barrier for hopping is the highest saddle on the lowest route that was found from the adatom's lowest site to a copy of it, less that site's energy. A structure counts as rearranged, and not as a site, if an atom of the slab has left its place, or if the adatom lies over 2 Å below where it would touch the slab from above (by covalent radii). Hydrogen isn't counted in that height, and at a site the hydrogens may have turned, and one may have left its atom, by up to 4.2 Å.", "doubts": ["Some of these results are doubtful; see the notes after them."], "energies_eV": {"barrier for hopping, in the easiest direction": {"rev-vdW-DF2": 1.641, "r²SCAN+rVV10": 1.754, "RPBE": 1.578}, "adsorption energy": {"rev-vdW-DF2": -6.858, "r²SCAN+rVV10": -6.566, "RPBE": -6.157}}, "agreement_between_methods": ["The barrier for hopping spans 0.176 eV among these 3 methods, or 11% of their mean size.", "The adsorption energy spans 0.701 eV among these 3 methods, or 11% of their mean size.", "They agree on the sign of each energy that more than one of them gives."], "rates_per_second": {"about": "At 25, 100, 250 and 400 °C, for crossing one copy of that saddle from the site that its barrier counts from, by transition-state theory with no tunnelling or recrossing. Every method takes rev-vdW-DF2's prefactors, which treat the adatom alone, on a held slab, as a quantum harmonic oscillator. The prefactors haven't been checked against measurements, and an error of 0.1 eV in a barrier changes a rate 49-fold at 25 °C and 5.6-fold at 400 °C.", "hopping, in the easiest direction": {"prefactor": "1.0e13, 1.0e13, 9.8e12, 9.7e12 (from vibrations of 9.8, 10.5 and 12.9 THz at the site, and 10.6 and 13.1 THz across the saddle)", "rev-vdW-DF2": "1.9e-15, 6.9e-10, 1.5e-3, 5.0e0", "r²SCAN+rVV10": "2.3e-17, 2.1e-11, 1.2e-4, 7.1e-1", "RPBE": "2.2e-14, 4.9e-9, 6.2e-3, 1.5e1", "fastest_over_slowest": "9.4e2, 2.4e2, 50, 21"}}, "routes_in_rev-vdW-DF2": {"barrier for hopping, in the easiest direction": "Routes of this height span the whole plane. On the corrected potential one of them has 4 moves, of 0.3, 1.5, 0.1 and 1.5 Å, and advances by (2.5, -1.5) Å. A move of under 0.3 Å is the surface's own rearrangement, such as a dimer's flip."}, "sites_and_saddles_in_rev-vdW-DF2": {"lowest site": {"nearest_neighbours_A": "1 H at 1.80, 1 N at 1.83, 2 N at 1.98, 1 H at 2.44, 1 H at 2.45, 2 Ta at 2.84, 1 Ta at 2.98", "height_over_the_clean_slab's_outermost_atom_A": 0.06, "most_displaced_atom_of_the_slab": "H, by 2.33 Å, with its neighbours 1 Ti at 1.80 Å", "adatom's_Bader_charge_e": 1.78, "adatom's_Hirshfeld_moment_muB": 0.0, "change_in_the_work_function_eV": 0.67, "atoms_around_the_adatom_A": "Ti 0.00 0.00 0.00; H -0.06 0.09 1.79; N -0.76 1.32 -1.01; N -0.75 -1.58 -0.93; N 1.74 -0.14 -0.93; H -1.10 -2.18 -0.16; H 2.44 -0.14 -0.16; Ta -1.62 -0.16 -2.33; Ta 0.95 1.33 -2.33; Ta 0.95 -1.64 -2.30; H -3.31 -0.14 -0.05; H 1.77 2.80 -0.05; N -3.31 -0.15 -1.07; N 1.79 2.79 -1.07; H 1.80 -3.12 -0.04; N 1.79 -3.10 -1.06; Ta -1.59 2.75 -2.30; N -0.75 1.30 -3.80; Ta -1.60 -3.08 -2.33; Ta 3.47 -0.16 -2.33; N -0.75 -1.62 -3.79; N 1.78 -0.16 -3.79"}, "saddle of the hop": {"energy_over_the_lowest_site_eV": 1.641, "nearest_neighbours_A": "1 H at 1.80, 1 N at 1.80, 1 N at 1.98, 1 H at 2.39, 1 N at 2.40, 1 H at 2.43, 1 Ta at 2.62", "height_over_the_clean_slab's_outermost_atom_A": 0.24, "most_displaced_atom_of_the_slab": "H, by 2.42 Å, with its neighbours 1 Ti at 1.80 Å", "adatom's_Bader_charge_e": 1.74, "adatom's_Hirshfeld_moment_muB": 0.0, "change_in_the_work_function_eV": 0.35, "adatom's_rough_share_of_the_motion_along_the_path": 0.69, "atoms_around_the_adatom_A": "Ti 0.00 0.00 0.00; H -0.87 0.21 1.55; N 0.31 1.29 -1.22; N 0.37 -1.60 -1.10; H -2.38 -0.19 -0.18; N -2.08 -0.18 -1.17; H -0.03 -2.38 -0.52; Ta -0.48 -0.21 -2.57; H 3.09 -0.23 -0.20; N 2.92 -0.20 -1.21; Ta 2.06 1.25 -2.48; H -2.15 2.74 -0.24; Ta 2.07 -1.66 -2.48; N -2.17 2.74 -1.26; Ta -0.47 2.73 -2.50; H -2.22 -3.18 -0.23; N -2.16 -3.13 -1.25; H 2.92 2.73 -0.23; Ta -0.47 -3.14 -2.52; Ta -2.99 1.27 -2.49; N 2.92 2.73 -1.25; H 0.36 4.17 -0.24"}, "other site 1": {"energy_over_the_lowest_site_eV": 1.477, "nearest_neighbours_A": "1 H at 1.80, 1 N at 1.81, 2 N at 2.04, 1 H at 2.48, 1 H at 2.49, 1 Ta at 2.62", "height_over_the_clean_slab's_outermost_atom_A": 0.26, "most_displaced_atom_of_the_slab": "H, by 2.33 Å, with its neighbours 1 Ti at 1.80 Å", "adatom's_Bader_charge_e": 1.82, "adatom's_Hirshfeld_moment_muB": 0.0, "change_in_the_work_function_eV": 0.72, "atoms_around_the_adatom_A": "Ti 0.00 0.00 0.00; H 0.15 -0.24 1.78; N 0.67 -1.16 -1.21; N 0.72 1.58 -1.07; N -1.73 0.16 -1.07; H 0.43 2.40 -0.49; H -2.29 0.83 -0.49; Ta -0.16 0.28 -2.60; H 3.28 0.25 -0.25; H -1.86 -2.72 -0.25; N 3.26 0.25 -1.27; N -1.85 -2.70 -1.27; Ta 2.38 -1.20 -2.51; Ta -0.15 -2.66 -2.51; H -1.89 3.28 -0.24; Ta 2.39 1.71 -2.50; Ta -2.68 -1.22 -2.50; N -1.83 3.18 -1.26; Ta -0.16 3.18 -2.52; Ta -2.68 1.72 -2.52; H 3.22 -2.65 -0.25; H 0.68 -4.11 -0.25"}, "other site 2": {"energy_over_the_lowest_site_eV": 1.586, "nearest_neighbours_A": "1 H at 1.80, 1 N at 1.83, 1 N at 2.01, 1 N at 2.06, 1 H at 2.45, 1 H at 2.47, 1 Ta at 2.61", "height_over_the_clean_slab's_outermost_atom_A": 0.26, "most_displaced_atom_of_the_slab": "H, by 2.32 Å, with its neighbours 1 Ti at 1.80 Å", "adatom's_Bader_charge_e": 1.82, "adatom's_Hirshfeld_moment_muB": 0.0, "change_in_the_work_function_eV": 0.71, "atoms_around_the_adatom_A": "Ti 0.00 0.00 0.00; H 0.26 -0.20 1.77; N 0.72 -1.18 -1.20; N -1.69 0.15 -1.08; N 0.66 1.62 -1.07; H -2.24 0.84 -0.51; H 1.48 1.91 -0.49; Ta -0.10 0.25 -2.60; H -1.83 -2.74 -0.24; H 3.35 0.20 -0.24; N -1.80 -2.71 -1.26; N 3.29 0.23 -1.26; Ta -0.11 -2.68 -2.50; Ta 2.42 -1.22 -2.51; H -1.80 3.23 -0.24; Ta -2.63 -1.23 -2.50; N -1.81 3.16 -1.26; Ta 2.44 1.69 -2.52; Ta -0.11 3.15 -2.49; Ta -2.64 1.70 -2.52"}}, "clean_surface": {"work_function_eV": {"rev-vdW-DF2": 3.18, "r²SCAN+rVV10": 2.89, "RPBE": 2.87}, "top_layer's_d_band_centre_from_the_Fermi_level_eV": {"rev-vdW-DF2": {"Ta": 2.07}}, "largest_Hirshfeld_moment_of_an_atom_muB": {"rev-vdW-DF2": 0.0, "r²SCAN+rVV10": 0.32, "RPBE": 0.0}}, "free_atom": {"moment_muB": {"rev-vdW-DF2": 3.5, "r²SCAN+rVV10": 4.0, "RPBE": 3.7}, "note": "Each is that method's lowest state, while the real atom has 2 unpaired electrons (by ASE's table)."}, "notes_on_the_results": {"doubts": ["At the lowest site one N–H bond has gone from 1.02 to 3.15 Å, with that H 1.80 Å from the adatom. So the adsorption energy includes a partial or whole reaction with the surface, and a hop may break and remake such bonds. Routes on which the atom carries that H away weren't counted, and may be far easier.", "For the clean slab, the program warned in r²SCAN+rVV10 that a lower magnetic order may exist.", "For the saddle of the hop, the program warned in r²SCAN+rVV10 that it couldn't confirm the electronic state as the lowest.", "The clean slab is magnetic in r²SCAN+rVV10 (up to 0.32 μB on an atom), but not in rev-vdW-DF2 and RPBE. That magnetism may be an error of the functional, which its values then carry."]}, "run_times": ["r²SCAN+rVV10 relaxation of a clean slab (108 atoms): 7,607 s on 16 vCPUs (AMD EPYC).", "rev-vdW-DF2 relaxation of a clean slab, 2 runs (108 atoms): 105 to 492 s each on 16 vCPUs (AMD EPYC).", "search for sites and paths on the learned potential PET-MAD-S v1.6.0 (109 atoms): 453 s on 8 vCPUs (AMD EPYC).", "rev-vdW-DF2 single points that steer the search in the DFT code, 14 runs (109 atoms): 384 to 1,284 s each on 16 vCPUs (AMD EPYC, Intel Xeon).", "search for sites and paths on the learned potential PET-OMat-S v1.0.0, corrected to the DFT points so far, 4 runs (109 atoms): 395 to 3,809 s each on 8 vCPUs (AMD EPYC).", "search for sites and paths on the learned potential PET-OMat-S v1.0.0, corrected to the DFT points so far (109 atoms): 494 s on 16 vCPUs (AMD EPYC).", "rev-vdW-DF2 points that settle a minimum, and its search for lower states, in the DFT code, 3 runs (109 atoms): 618 to 1,619 s each on 16 vCPUs (AMD EPYC, Intel Xeon).", "rev-vdW-DF2 points that settle a saddle, and its search for lower states, in the DFT code, 5 runs (109 atoms): 790 to 2,683 s each on 16 vCPUs (AMD EPYC, Intel Xeon).", "search for sites between the caps, on the learned potential PET-MAD-S v1.6.0 (109 atoms): 97 s on 16 vCPUs (Intel Xeon).", "search for sites between the caps, on the learned potential PET-OMat-S v1.0.0 (109 atoms): 51 s on 16 vCPUs (AMD EPYC).", "rev-vdW-DF2 single point of a clean slab, with the search for lower states, in the DFT code (108 atoms): 520 s on 16 vCPUs (AMD EPYC).", "rev-vdW-DF2 states of a free atom in the DFT code (1 atoms): 124 s on 8 vCPUs (AMD EPYC).", "rev-vdW-DF2 single points for the adatom's vibrations in the DFT code, 2 runs (109 atoms): 602 to 642 s each on 16 vCPUs (AMD EPYC 9755).", "r²SCAN+rVV10 single point of a clean slab, with the search for lower states, in the DFT code (108 atoms): 3,255 s on 16 vCPUs (AMD EPYC).", "r²SCAN+rVV10 states of a free atom in the DFT code (1 atoms): 75 s on 8 vCPUs (AMD EPYC).", "r²SCAN+rVV10 points that settle a minimum, and its search for lower states, in the DFT code (109 atoms): 5,107 s on 32 vCPUs (Intel Xeon).", "r²SCAN+rVV10 points that settle a saddle, and its search for lower states, in the DFT code, 3 runs (109 atoms): 2,863 to 7,567 s each on 32 vCPUs (AMD EPYC, Intel Xeon).", "RPBE relaxation of a clean slab, 2 runs (108 atoms): 105 to 1,161 s each on 16 vCPUs (AMD EPYC).", "RPBE single point of a clean slab, with the search for lower states, in the DFT code (108 atoms): 1,010 s on 16 vCPUs (AMD EPYC).", "RPBE states of a free atom in the DFT code (1 atoms): 61 s on 8 vCPUs (AMD EPYC).", "RPBE points that settle a minimum, and its search for lower states, in the DFT code (109 atoms): 1,349 s on 16 vCPUs (AMD EPYC).", "RPBE points that settle a saddle, and its search for lower states, in the DFT code, 3 runs (109 atoms): 1,308 to 4,679 s each on 16 vCPUs (AMD EPYC, Intel Xeon)."]}